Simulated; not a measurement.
{"formula": "K2CdSnCl6", "space_group": "R3", "property": "relaxed structure and formation energy", "method": {"name": "r²SCAN+rVV10", "program": "dft"}, "notes": ["A learned potential took the relaxation's first steps, and DFT finished it. No distortion of lower symmetry was looked for, except any that an order of spins or orbitals brings, so the crystal may be unstable against one.", "The values with spin–orbit coupling rest on a further run, with no atom moved. All the others leave it out.", "The hull is built from a list of measured and predicted phases of these elements, in the same method. Most of those were relaxed by a learned potential and then loosely by DFT, which in a few left the potential's cell as it was.", "A label such as K1 counts that element's sites, in the structure's order.", "The formation energy is relative to bcc K, hcp Cd, grey Sn and Cl₂ molecules.", "Our list of phases has no other structure of this formula, so none was compared.", "The gap of a halide in r²SCAN+rVV10 is typically 25 to 35% too narrow, by our tests."], "values": {"formation_energy_eV_per_atom": -1.699, "energy_above_hull_meV_per_atom": 46, "cohesive_energy_eV_per_atom": 3.15, "band_gap_eV": 2.66, "gap_is_direct": false, "least_direct_gap_eV": 3.16, "density_g_per_cm3": 3.0, "volume_Å3_per_atom": 28.91, "magnetic_order": "none", "formation_energy_with_spin_orbit_eV_per_atom": -1.695, "band_gap_with_spin_orbit_eV": 2.64, "least_direct_gap_with_spin_orbit_eV": 3.14, "dimensions_of_bonding": 3, "is_polar": true, "nearest_neighbours_Å": {"Cd–Cl": 2.6, "Sn–Cl": 2.78, "K–Cl": 3.09}, "neighbours": {"K1": "6 Cl (3 at 3.09 and 3 at 3.35 Å)", "K2": "6 Cl (3 at 3.10 and 3 at 3.28 Å)", "Cd": "6 Cl (3 at 2.60 and 3 at 2.65 Å) [CdCl₆ octahedron, angles 88 to 95°]", "Sn": "6 Cl (3 at 2.78 and 3 at 2.83 Å) [SnCl₆ octahedron, angles 87 to 97°]", "Cl1": "1 Cd at 2.60 Å, 1 Sn at 2.83 Å and 2 K at 3.10 and 3.35 Å", "Cl2": "1 Cd at 2.65 Å, 1 Sn at 2.78 Å and 2 K at 3.09 and 3.28 Å"}, "lowest_mixture_of_other_formulas": [{"formula": "KCdCl3", "space_group": "Pnma", "share_of_atoms": 0.417, "formation_energy_eV_per_atom": -1.818, "structure_is_from": "the Materials Project"}, {"formula": "KSn2Cl5", "space_group": "I4/mcm", "share_of_atoms": 0.4, "formation_energy_eV_per_atom": -1.514, "structure_is_from": "the Materials Project"}, {"formula": "K4CdCl6", "space_group": "R-3c", "share_of_atoms": 0.183, "formation_energy_eV_per_atom": -2.081, "structure_is_from": "the Materials Project"}], "energy_above_that_mixture_meV_per_atom": 46}, "structure": {"cell": {"a": 7.456, "c": 18.014}, "sites": [["K", "3a", 0, 0, 0], ["K", "3a", 0, 0, 0.5002], ["Cd", "3a", 0, 0, 0.7273], ["Sn", "3a", 0, 0, 0.2281], ["Cl", "9b", 0.0051, 0.4121, 0.4692], ["Cl", "9b", 0.0863, 0.7304, 0.3059]], "relaxed_in": "r²SCAN+rVV10", "before_relaxation": {"source": "a calculated one from the Alexandria database", "space_group": "R3", "cell": {"a": 7.521, "c": 18.753}, "sites": [["K", "3a", 0, 0, 0], ["K", "3a", 0, 0, 0.4992], ["Cd", "3a", 0, 0, 0.7223], ["Sn", "3a", 0, 0, 0.2229], ["Cl", "9b", 0.0031, 0.4121, 0.4625], ["Cl", "9b", 0.0876, 0.7342, 0.3002]]}}, "notes_on_the_results": {"notes": ["Through its 6 Cl, Cd shares corners with 6 Sn. Through its 6 Cl, Sn shares corners with 6 Cd. That count leaves out K.", "No moments survive from a start with parallel spins.", "The band gap is indirect, from the zone-boundary point k = (0, 0.5, 1) to the zone-boundary point k = (0.5, 0, 0.5). The least direct gap lies at the zone-boundary point k = (0.5, 0, 0.5). Here k is in the reciprocal axes of the conventional cell."], "on_the_method": {"known_error": "On compounds with a large volume per atom in our tests, it missed measured formation enthalpies by 0.06 eV per atom and volumes by 1.7% on average. Its competing phases and elements may have used any of our builds. Put on one zero, their energies agreed within 0.13 meV per atom in nine of ten, but about one magnetic run in fifty ended in another state."}}, "run_times": {"relaxation_and_ground_state": ["The learned potential PET-MAD, first guess at the structure, which DFT may not use (10 atoms): 13 s on 4 vCPUs (Intel Xeon).", "r²SCAN+rVV10 single point, 3 runs (10 atoms): from 11 s (3×3×3 k-mesh) to 19 s (5×5×5 k-mesh) on 4 vCPUs (Intel Xeon), summing to 42 s.", "r²SCAN+rVV10 relaxation (10 atoms, 3×3×3 k-mesh, 6 steps): 24 s on 4 vCPUs (Intel Xeon).", "r²SCAN+rVV10 single point with band energies, 2 runs (10 atoms, 3×3×3 k-mesh): 11 s (bands at 17 k-points) and 27 s (bands at 42 k-points) on 4 vCPUs (Intel Xeon).", "r²SCAN+rVV10+SOC single point with band energies (10 atoms, 3×3×3 k-mesh, bands at 7 k-points): 11 s on 16 vCPUs (Intel Xeon).", "Together these used 11 vCPU-minutes."]}}